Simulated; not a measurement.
{"formula": "Fr2NaTmCl6", "space_group": "Fm-3m", "property": "relaxed structure and formation energy", "method": {"name": "r²SCAN+rVV10", "program": "our DFT code", "known_error": "On compounds with a large volume per atom in our tests, it missed measured formation enthalpies by 0.06 eV per atom and volumes by 1.7% on average."}, "notes": ["DFT took every step of the relaxation. No distortion of lower symmetry was looked for, except any that an order of spins or orbitals brings, so the crystal may be unstable against one.", "The values with spin–orbit coupling rest on a further run, with no atom moved. All the others leave it out.", "The hull is built from a list of measured and predicted phases of these elements, in the same method. Most of those were relaxed by a learned potential and then loosely by DFT, which in a few left the potential's cell as it was.", "Our list of phases has no other structure of this formula, so none was compared.", "Nearly all the compounds of Fr from which the hull is built are copies of like elements' compounds, so a missing competing phase is likelier than usual.", "Tm is calculated as trivalent, with its 4f electrons held in the core, so their moment and levels are left out. Its PAW file is pslibrary's, regenerated with an added f projector that was set by agreement with VASP.", "Holding 4f in the core leaves false steps in formation energy from one lanthanide to the next. The energy above the hull mostly cancels these steps. A frozen 4f shell overstates the lanthanides' contraction. In our r²SCAN tests against measured cells, insulators' volumes were typically 2% too large with Pr or Nd and 1 to 2% too small with Dy to Tm, against 0.5% too large with Y, La or Lu. Tm's empty 4f level may really lie below the conduction band, and narrow the gap.", "Francium has no stable isotope, so this crystal is radioactive.", "The gap in r²SCAN+rVV10 is usually too narrow, unless a real 4f level lies inside it.", "Its values with spin–orbit coupling are our DFT code's without it, plus the changes that VASP finds in r²SCAN, since our DFT code can't add it with our PAW files that hold 4f electrons in the core."], "structure": {"cell": {"a": 10.636}, "sites": [["Fr", "8c", 0.25, 0.25, 0.25], ["Na", "4a", 0, 0, 0], ["Tm", "4b", 0.5, 0.5, 0.5], ["Cl", "24e", 0.2572, 0, 0]], "relaxed_in": "r²SCAN+rVV10", "before_relaxation": {"source": "a guess, made by putting other elements into another crystal's structure, with its cell estimated from like compounds, by learned potentials and a fit to DFT's volumes", "space_group": "Fm-3m", "cell": {"a": 10.81}, "sites": [["Fr", "8c", 0.25, 0.25, 0.25], ["Na", "4a", 0, 0, 0], ["Tm", "4b", 0.5, 0.5, 0.5], ["Cl", "24e", 0.2596, 0, 0]]}}, "values": {"formation_energy_eV_per_atom": -2.53, "energy_above_hull_meV_per_atom": 0, "band_gap_eV": 5.9, "gap_is_direct": true, "least_direct_gap_eV": 5.9, "density_g_per_cm3": 4.7, "volume_Å3_per_atom": 30.08, "magnetic_order_without_4f_moments": "none", "formation_energy_with_spin_orbit_eV_per_atom": -2.526, "band_gap_with_spin_orbit_eV": 5.8, "least_direct_gap_with_spin_orbit_eV": 5.8, "dimensions_of_bonding": 3, "is_polar": false, "nearest_neighbours_Å": {"Tm–Cl": 2.58, "Na–Cl": 2.74, "Fr–Cl": 3.76}, "neighbours": {"Fr": "12 Cl at 3.76 Å [FrCl₁₂ cuboctahedron]", "Na": "6 Cl at 2.74 Å [NaCl₆ octahedron]", "Tm": "6 Cl at 2.58 Å [TmCl₆ octahedron]", "Cl": "1 Tm at 2.58 Å, 1 Na at 2.74 Å and 4 Fr at 3.76 Å"}, "lowest_mixture_of_other_formulas": [{"formula": "Fr2TmCl5", "space_group": "Pnma", "share_of_atoms": 0.8, "formation_energy_eV_per_atom": -2.582, "structure_is_by_analogy": true}, {"formula": "NaCl", "space_group": "Fm-3m", "share_of_atoms": 0.2, "formation_energy_eV_per_atom": -2.147, "structure_is_from": "the Materials Project"}], "energy_above_that_mixture_meV_per_atom": -35}, "notes_on_the_results": {"notes": ["Through its 6 Cl, Na shares corners with 6 Tm. Through its 6 Cl, Tm shares corners with 6 Na. That count leaves out Fr.", "The formation energy is relative to bcc Fr (a calculated form, as the solid has never been made), bcc Na, hcp Tm (taken without spin, though weak 5d moments would lower that metal by about 25 meV per atom in r²SCAN with 4f frozen) and Cl₂ molecules.", "The relaxed crystal is itself among the listed phases, one built by analogy with a form of Cs₂NaTmCl₆.", "No moments survive from a start with parallel spins.", "The band gap is direct, at Γ.", "In VASP's r²SCAN, the gap with spin–orbit coupling is 5.85 eV, against 5.95 eV without it."]}, "run_times": {"relaxation_and_ground_state": ["Our DFT code, r²SCAN+rVV10 single point, 2 runs (10 atoms): 21 s (5×5×5 k-mesh) and 50 s (3×3×3 k-mesh, spin-polarised) on 4 vCPUs (Intel Xeon).", "Our DFT code, r²SCAN+rVV10 relaxation (10 atoms, 3×3×3 k-mesh, 5 steps): 1.7 min on 4 vCPUs (Intel Xeon).", "Our DFT code, r²SCAN+rVV10 single point with band energies, 2 runs (10 atoms, 3×3×3 k-mesh): 27 s (bands at 2 k-points) and 29 s (bands at 20 k-points) on 4 vCPUs (Intel Xeon)."]}}